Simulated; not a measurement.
{"material": "amorphous Hf₀.₈La₀.₂O₁.₉ on In₂AsP", "family": "amorphous insulators on silicon, germanium and other cubic channels", "design": {"channel": "In2AsP", "host": "Hf", "guest": "La", "share": 0.2, "nitrogen": 0}, "what": "one periodic stack of amorphous Hf₀.₈La₀.₂O₁.₉ and In₂AsP(001), with two interfaces", "formula": "Hf40In48La10As20O107P20", "method": "A stack is periodic, with two abrupt interfaces on In₂AsP(001), and has no native oxide, interlayer, hydrogen or fixed charge. Both of the channel's faces end in In. The insulator has just enough extra anions to take the electrons of the faces' cut bonds. The channel is an unstrained, ordered cell of eight atoms, and not a random alloy. The insulator was melted and quenched between the faces by the learned potential PET-MAD, with every mass set to 25 u, under restraints that keep the channel whole, its back bonds free of anions, the anions apart and the film unpolarised. Then r²SCAN relaxed it for up to about eight steps at one k-point, with the channel's inner planes held, and lined up the two sides by the potentials at their atoms. The insulator's edges are medians over 6 cells of the glass alone, which PET-MAD quenched and r²SCAN relaxed. They are from PBE0 with 1/ε∞ of exact exchange, in one snapshot of PET-MAD's zero-point and 300 K vibrations. The channel's edges are HSE06's at r²SCAN's lattice, with the valence edge raised as spin–orbit coupling raises r²SCAN's. The code is our DFT code, but for the channel's lattice and spin–orbit shift and the glass's ε∞, which are VASP's.", "check_against_measurements": {"summary": "This method failed its check, against internal photoemission from one group on 12 channels and photoemission from seven groups on silicon. Between channels, a change in the insulator's conduction edge over the channel's valence edge was 0.68 eV off (root mean square), where 0.5 was allowed and predicting no change gives 0.70. A change of insulator was 0.69 eV off for electrons, against 0.64, and 0.87 for holes, against 0.92. Without silica, both were about twice as far off as predicting no change. Against internal photoemission, the conduction edges of insulators other than silica lay 0.5 eV too low on silicon, on average, and 0.5 eV too high on germanium. Barriers for holes were 0.7 eV too high on average, and Al₂O₃'s and HfO₂'s on silicon 0.9 to 2.3 eV too high. Nine of the alloy channels weren't compared, SiGe among them. The channel's gap, which the barrier for electrons subtracts, is unchecked, as are the density, the permittivity and the bonds.", "properties": {}}, "caveats": ["The potential feels no long-range field, and it sets where the ions near the interface end up, and so the interface's dipole. Melting eight pairs again in r²SCAN moved their mean barriers by up to 0.7 eV, and the standard errors leave that out.", "A stack has a gap if r²SCAN gives it over 0.3 eV at its one k-point. The others are averaged in, and the mean is unsound if they are the majority.", "By our own rule, a cell is partly crystallised if its cations' strongest Bragg peak is over half a perfect crystal's. Glassy ones have 0.15 to 0.4 of it, and some lie between.", "The hybrid's gaps of these glasses can miss those of real films by about 2 eV either way. Silica's is 9.9 eV against a measured 8.9 (Afanas'ev and Stesmans, 2000)."], "this_stack": {"electron_barrier_ev": 3.207, "hole_barrier_ev": 2.271, "r2scan_gap_at_one_k_point_ev": 1.461}, "mean_of_all_stacks": {"electron_barrier_ev": 3.024, "hole_barrier_ev": 2.449, "percent_with_a_gap": 100.0}, "partly_crystallised": false, "strongest_bragg_peak_of_the_cations": 0.225, "mean_atom_of_the_channel_faces": {"bonds_to_insulator_anions": 2.25, "bonds_to_insulator_cations": 0.062, "bonds_along_the_face": 0.0, "share_with_under_four_bonds": 0.0}, "largest_force_left_ev_angstrom": 0.11, "quench_ps": 14.1, "structure_from_learned_potential": {"lattice_angstrom": [[12.012, 0.0, 0.0], [0.0, 12.012, 0.0], [0.0, 0.0, 32.749]], "sites_fractional": [["In", 0.0016, 0.9736, 0.4551], ["In", 0.2206, 0.2359, 0.4578], ["In", 0.0003, 0.4774, 0.4685], ["In", 0.2681, 0.7821, 0.4526], ["In", 0.493, 0.0295, 0.4792], ["In", 0.7684, 0.2705, 0.4466], ["In", 0.5126, 0.5254, 0.4592], ["In", 0.7331, 0.7753, 0.4516], ["P", 0.1189, 0.3777, 0.4136], ["As", 0.3803, 0.132, 0.4184], ["P", 0.1293, 0.8776, 0.4069], ["As", 0.3756, 0.6292, 0.4114], ["P", 0.6254, 0.3899, 0.4124], ["As", 0.8836, 0.1202, 0.4099], ["P", 0.6063, 0.898, 0.4114], ["As", 0.88, 0.6276, 0.4218], ["In", 0.0062, 0.2522, 0.3656], ["In", 0.255, 0.0095, 0.3665], ["In", 0.0013, 0.7444, 0.3673], ["In", 0.2446, 0.4994, 0.3674], ["In", 0.5064, 0.2534, 0.368], ["In", 0.744, 0.9995, 0.3665], ["In", 0.5083, 0.7559, 0.3665], ["In", 0.7546, 0.5102, 0.3677], ["P", 0.125, 0.125, 0.3209], ["As", 0.375, 0.375, 0.3209], ["P", 0.125, 0.625, 0.3209], ["As", 0.375, 0.875, 0.3209], ["P", 0.625, 0.125, 0.3209], ["As", 0.875, 0.375, 0.3209], ["P", 0.625, 0.625, 0.3209], ["As", 0.875, 0.875, 0.3209], ["In", 0.004, 0.0, 0.2751], ["In", 0.246, 0.25, 0.2751], ["In", 0.004, 0.5, 0.2751], ["In", 0.246, 0.75, 0.2751], ["In", 0.504, 0.0, 0.2751], ["In", 0.746, 0.25, 0.2751], ["In", 0.504, 0.5, 0.2751], ["In", 0.746, 0.75, 0.2751], ["P", 0.125, 0.375, 0.2292], ["As", 0.375, 0.125, 0.2292], ["P", 0.125, 0.875, 0.2292], ["As", 0.375, 0.625, 0.2292], ["P", 0.625, 0.375, 0.2292], ["As", 0.875, 0.125, 0.2292], ["P", 0.625, 0.875, 0.2292], ["As", 0.875, 0.625, 0.2292], ["In", 0.004, 0.25, 0.1834], ["In", 0.246, 0.0, 0.1834], ["In", 0.004, 0.75, 0.1834], ["In", 0.246, 0.5, 0.1834], ["In", 0.504, 0.25, 0.1834], ["In", 0.746, 0.0, 0.1834], ["In", 0.504, 0.75, 0.1834], ["In", 0.746, 0.5, 0.1834], ["P", 0.125, 0.125, 0.1375], ["As", 0.375, 0.375, 0.1375], ["P", 0.125, 0.625, 0.1375], ["As", 0.375, 0.875, 0.1375], ["P", 0.625, 0.125, 0.1375], ["As", 0.875, 0.375, 0.1375], ["P", 0.625, 0.625, 0.1375], ["As", 0.875, 0.875, 0.1375], ["In", 0.0122, 0.9951, 0.0901], ["In", 0.2584, 0.2424, 0.0899], ["In", 0.0086, 0.4928, 0.0938], ["In", 0.2405, 0.7589, 0.0921], ["In", 0.5052, 0.0053, 0.0887], ["In", 0.7497, 0.2435, 0.0903], ["In", 0.5025, 0.4967, 0.0919], ["In", 0.7476, 0.7492, 0.0941], ["P", 0.1277, 0.3672, 0.0482], ["As", 0.3927, 0.135, 0.0358], ["P", 0.139, 0.882, 0.0389], ["As", 0.368, 0.6282, 0.0499], ["P", 0.6173, 0.3633, 0.0454], ["As", 0.8843, 0.1176, 0.0423], ["P", 0.6442, 0.8816, 0.047], ["As", 0.8807, 0.6225, 0.0508], ["In", 0.0261, 0.2365, 0.9992], ["In", 0.2604, 0.0249, 0.9843], ["In", 0.0174, 0.7338, 0.0038], ["In", 0.2274, 0.5137, 0.0066], ["In", 0.5428, 0.2418, 0.9836], ["In", 0.8076, 0.9451, 0.9998], ["In", 0.502, 0.7605, 0.0121], ["In", 0.7271, 0.5142, 0.013], ["O", 0.246, 0.7892, 0.8318], ["O", 0.8736, 0.3651, 0.4853], ["O", 0.9053, 0.8217, 0.9689], ["Hf", 0.447, 0.1547, 0.8898], ["La", 0.1668, 0.5707, 0.8403], ["O", 0.6688, 0.0595, 0.6838], ["O", 0.7172, 0.5925, 0.621], ["Hf", 0.3324, 0.4045, 0.9084], ["Hf", 0.9945, 0.4, 0.6873], ["O", 0.7539, 0.4728, 0.5519], ["O", 0.6126, 0.3335, 0.7979], ["Hf", 0.8028, 0.0371, 0.5159], ["Hf", 0.4576, 0.9073, 0.9276], ["O", 0.5201, 0.5695, 0.8064], ["Hf", 0.5464, 0.3442, 0.7436], ["O", 0.7494, 0.9588, 0.7917], ["O", 0.5999, 0.7612, 0.5723], ["O", 0.5533, 0.5522, 0.8923], ["O", 0.6509, 0.6513, 0.6941], ["O", 0.5033, 0.3797, 0.5875], ["O", 0.9354, 0.8558, 0.6402], ["O", 0.1227, 0.994, 0.8743], ["Hf", 0.1118, 0.4031, 0.5733], ["Hf", 0.5793, 0.4394, 0.8453], ["Hf", 0.7382, 0.5083, 0.684], ["O", 0.6604, 0.2333, 0.7247], ["O", 0.5923, 0.1193, 0.8587], ["Hf", 0.5991, 0.7144, 0.6417], ["La", 0.2011, 0.6553, 0.5537], ["Hf", 0.1826, 0.9493, 0.6204], ["O", 0.8979, 0.7041, 0.5705], ["O", 0.7962, 0.9928, 0.9407], ["O", 0.4053, 0.8885, 0.9843], ["O", 0.6811, 0.3493, 0.8794], ["O", 0.2455, 0.3027, 0.5137], ["Hf", 0.627, 0.9262, 0.5795], ["O", 0.1052, 0.8162, 0.5878], ["O", 0.9536, 0.7404, 0.7282], ["O", 0.4833, 0.6048, 0.6261], ["O", 0.7299, 0.192, 0.5038], ["O", 0.0643, 0.5535, 0.6022], ["O", 0.7372, 0.5157, 0.8276], ["O", 0.8529, 0.1888, 0.8937], ["O", 0.6966, 0.2247, 0.9524], ["O", 0.5549, 0.7701, 0.9206], ["La", 0.0537, 0.1257, 0.7632], ["O", 0.8268, 0.9224, 0.471], ["O", 0.2773, 0.4381, 0.58], ["Hf", 0.8172, 0.9562, 0.6628], ["O", 0.6375, 0.9771, 0.5171], ["Hf", 0.2758, 0.9432, 0.861], ["O", 0.6189, 0.6421, 0.9892], ["O", 0.0986, 0.2309, 0.5714], ["O", 0.0908, 0.4928, 0.5217], ["Hf", 0.8088, 0.3164, 0.5415], ["La", 0.0801, 0.1697, 0.8933], ["O", 0.719, 0.9456, 0.8715], ["Hf", 0.8733, 0.5497, 0.5923], ["La", 0.8777, 0.856, 0.897], ["O", 0.8392, 0.3256, 0.6834], ["La", 0.5742, 0.5399, 0.5632], ["O", 0.4035, 0.9644, 0.7181], ["O", 0.4603, 0.9197, 0.5565], ["O", 0.0784, 0.3155, 0.7309], ["La", 0.0658, 0.7051, 0.6618], ["Hf", 0.5066, 0.0167, 0.6688], ["O", 0.3338, 0.0411, 0.9163], ["O", 0.2354, 0.4041, 0.7927], ["O", 0.8309, 0.9554, 0.7218], ["O", 0.2608, 0.9727, 0.7891], ["O", 0.1237, 0.6656, 0.7816], ["O", 0.8949, 0.5279, 0.6531], ["Hf", 0.2822, 0.1672, 0.663], ["O", 0.7449, 0.4872, 0.9504], ["O", 0.8734, 0.489, 0.7293], ["O", 0.0866, 0.5884, 0.9749], ["O", 0.3445, 0.0118, 0.6349], ["Hf", 0.6026, 0.9565, 0.8271], ["O", 0.4341, 0.3408, 0.8553], ["O", 0.3952, 0.662, 0.536], ["Hf", 0.6539, 0.6295, 0.9291], ["O", 0.0186, 0.9257, 0.7788], ["O", 0.8969, 0.4507, 0.8878], ["Hf", 0.7195, 0.2384, 0.662], ["Hf", 0.9492, 0.861, 0.5767], ["O", 0.7961, 0.959, 0.5707], ["O", 0.8973, 0.753, 0.8257], ["O", 0.2526, 0.329, 0.673], ["Hf", 0.3953, 0.0692, 0.5766], ["Hf", 0.2611, 0.3355, 0.7361], ["Hf", 0.1574, 0.8333, 0.7805], ["O", 0.8528, 0.1715, 0.7665], ["O", 0.4614, 0.9298, 0.8602], ["O", 0.4534, 0.2795, 0.9314], ["O", 0.962, 0.5168, 0.8065], ["Hf", 0.7251, 0.0789, 0.7488], ["O", 0.7841, 0.6855, 0.8972], ["O", 0.1482, 0.0677, 0.6605], ["O", 0.0201, 0.6236, 0.8862], ["Hf", 0.0902, 0.0908, 0.54], ["O", 0.3243, 0.8275, 0.9034], ["Hf", 0.798, 0.3383, 0.9202], ["Hf", 0.994, 0.597, 0.7528], ["Hf", 0.8694, 0.5945, 0.8516], ["Hf", 0.9506, 0.1962, 0.6079], ["O", 0.4448, 0.166, 0.6831], ["Hf", 0.3807, 0.0771, 0.767], ["O", 0.6516, 0.4756, 0.7391], ["O", 0.1661, 0.7357, 0.4978], ["O", 0.4076, 0.8695, 0.4782], ["O", 0.0245, 0.0278, 0.5957], ["O", 0.5992, 0.6778, 0.4862], ["O", 0.8643, 0.1122, 0.6524], ["La", 0.442, 0.7052, 0.8573], ["O", 0.1143, 0.1051, 0.4793], ["O", 0.1536, 0.4298, 0.9003], ["O", 0.2323, 0.018, 0.5642], ["O", 0.266, 0.2517, 0.8874], ["O", 0.0362, 0.3171, 0.6373], ["O", 0.1265, 0.1307, 0.9631], ["O", 0.4886, 0.8437, 0.6575], ["O", 0.3431, 0.2165, 0.6023], ["La", 0.4123, 0.4295, 0.6453], ["O", 0.1342, 0.2005, 0.8193], ["O", 0.9806, 0.9596, 0.5217], ["O", 0.4723, 0.4314, 0.5095], ["O", 0.394, 0.2534, 0.7718], ["O", 0.7787, 0.2502, 0.6013], ["O", 0.4377, 0.1574, 0.5268], ["O", 0.6313, 0.3841, 0.6633], ["O", 0.0824, 0.5437, 0.7038], ["O", 0.3304, 0.5442, 0.8734], ["O", 0.2397, 0.8053, 0.6484], ["La", 0.8045, 0.3761, 0.7838], ["Hf", 0.3558, 0.8124, 0.6984], ["O", 0.4478, 0.7095, 0.7296], ["Hf", 0.5857, 0.6681, 0.7627], ["O", 0.9126, 0.1615, 0.5441], ["O", 0.9362, 0.3859, 0.5723], ["O", 0.251, 0.1599, 0.7302], ["O", 0.2058, 0.8085, 0.7245], ["O", 0.3284, 0.4522, 0.9639], ["Hf", 0.4902, 0.7783, 0.5207], ["Hf", 0.3825, 0.3259, 0.5468], ["O", 0.56, 0.7979, 0.8044], ["O", 0.4075, 0.4163, 0.7192], ["O", 0.5461, 0.0598, 0.9318], ["O", 0.3615, 0.1127, 0.8325], ["Hf", 0.7093, 0.0976, 0.9062], ["O", 0.5519, 0.0563, 0.609], ["O", 0.5557, 0.0533, 0.7739], ["Hf", 0.8585, 0.8344, 0.7726], ["Hf", 0.0256, 0.4937, 0.9269], ["Hf", 0.2902, 0.2718, 0.8263], ["O", 0.6941, 0.8694, 0.6351], ["O", 0.7426, 0.7238, 0.7628], ["O", 0.9643, 0.3436, 0.9528]]}, "structure_after_r2scan": {"lattice_angstrom": [[12.012, 0.0, 0.0], [0.0, 12.012, 0.0], [0.0, 0.0, 32.749]], "sites_fractional": [["In", 0.0009, 0.9609, 0.4571], ["In", 0.2113, 0.2323, 0.4592], ["In", 0.9889, 0.4739, 0.4645], ["In", 0.2604, 0.7796, 0.4535], ["In", 0.4893, 0.0221, 0.4799], ["In", 0.7649, 0.2627, 0.4473], ["In", 0.5091, 0.5224, 0.4585], ["In", 0.7268, 0.7704, 0.4528], ["P", 0.115, 0.373, 0.4125], ["As", 0.3774, 0.1322, 0.4207], ["P", 0.1277, 0.8763, 0.4058], ["As", 0.3698, 0.627, 0.4123], ["P", 0.6241, 0.3861, 0.4129], ["As", 0.8827, 0.1132, 0.4116], ["P", 0.6019, 0.8949, 0.4123], ["As", 0.8737, 0.627, 0.4209], ["In", 0.0014, 0.2463, 0.3658], ["In", 0.2555, 0.0105, 0.3672], ["In", 0.999, 0.743, 0.367], ["In", 0.2423, 0.4966, 0.3674], ["In", 0.5035, 0.251, 0.3685], ["In", 0.7414, 0.9966, 0.3673], ["In", 0.5042, 0.7522, 0.3671], ["In", 0.7516, 0.5069, 0.3675], ["P", 0.125, 0.125, 0.3209], ["As", 0.375, 0.375, 0.3209], ["P", 0.125, 0.625, 0.3209], ["As", 0.375, 0.875, 0.3209], ["P", 0.625, 0.125, 0.3209], ["As", 0.875, 0.375, 0.3209], ["P", 0.625, 0.625, 0.3209], ["As", 0.875, 0.875, 0.3209], ["In", 0.004, 0.0, 0.2751], ["In", 0.246, 0.25, 0.2751], ["In", 0.004, 0.5, 0.2751], ["In", 0.246, 0.75, 0.2751], ["In", 0.504, 0.0, 0.2751], ["In", 0.746, 0.25, 0.2751], ["In", 0.504, 0.5, 0.2751], ["In", 0.746, 0.75, 0.2751], ["P", 0.125, 0.375, 0.2292], ["As", 0.375, 0.125, 0.2292], ["P", 0.125, 0.875, 0.2292], ["As", 0.375, 0.625, 0.2292], ["P", 0.625, 0.375, 0.2292], ["As", 0.875, 0.125, 0.2292], ["P", 0.625, 0.875, 0.2292], ["As", 0.875, 0.625, 0.2292], ["In", 0.004, 0.25, 0.1834], ["In", 0.246, 0.0, 0.1834], ["In", 0.004, 0.75, 0.1834], ["In", 0.246, 0.5, 0.1834], ["In", 0.504, 0.25, 0.1834], ["In", 0.746, 0.0, 0.1834], ["In", 0.504, 0.75, 0.1834], ["In", 0.746, 0.5, 0.1834], ["P", 0.125, 0.125, 0.1375], ["As", 0.375, 0.375, 0.1375], ["P", 0.125, 0.625, 0.1375], ["As", 0.375, 0.875, 0.1375], ["P", 0.625, 0.125, 0.1375], ["As", 0.875, 0.375, 0.1375], ["P", 0.625, 0.625, 0.1375], ["As", 0.875, 0.875, 0.1375], ["In", 0.0093, 0.9972, 0.0898], ["In", 0.2567, 0.2438, 0.0898], ["In", 0.0078, 0.4941, 0.0936], ["In", 0.242, 0.7578, 0.0914], ["In", 0.5033, 0.0048, 0.0881], ["In", 0.7477, 0.2442, 0.0904], ["In", 0.5, 0.4991, 0.0908], ["In", 0.7452, 0.7494, 0.093], ["P", 0.1258, 0.3679, 0.0481], ["As", 0.3871, 0.134, 0.0367], ["P", 0.136, 0.8823, 0.0399], ["As", 0.3691, 0.6314, 0.0475], ["P", 0.6109, 0.3576, 0.0462], ["As", 0.8791, 0.1179, 0.0424], ["P", 0.6368, 0.8783, 0.0456], ["As", 0.8786, 0.6206, 0.0505], ["In", 0.0221, 0.2361, 0.9999], ["In", 0.2531, 0.0206, 0.9865], ["In", 0.0158, 0.734, 0.0046], ["In", 0.2248, 0.5155, 0.0063], ["In", 0.5353, 0.2343, 0.9833], ["In", 0.8031, 0.9432, 0.0011], ["In", 0.5001, 0.7594, 0.0047], ["In", 0.7264, 0.5053, 0.0149], ["O", 0.2375, 0.7817, 0.8323], ["O", 0.8704, 0.3581, 0.4852], ["O", 0.9052, 0.824, 0.9702], ["Hf", 0.4375, 0.1541, 0.8897], ["La", 0.1532, 0.5641, 0.8404], ["O", 0.6594, 0.0526, 0.6846], ["O", 0.7093, 0.5872, 0.6222], ["Hf", 0.3227, 0.4022, 0.9085], ["Hf", 0.9824, 0.3933, 0.6885], ["O", 0.7591, 0.4617, 0.5537], ["O", 0.5992, 0.3294, 0.7978], ["Hf", 0.8008, 0.028, 0.5159], ["Hf", 0.4466, 0.9065, 0.9281], ["O", 0.5123, 0.563, 0.8075], ["Hf", 0.5327, 0.3352, 0.7433], ["O", 0.74, 0.9529, 0.793], ["O", 0.59, 0.7549, 0.5722], ["O", 0.5423, 0.5475, 0.8935], ["O", 0.6436, 0.6466, 0.6951], ["O", 0.5004, 0.3731, 0.5853], ["O", 0.9249, 0.8473, 0.6417], ["O", 0.1144, 0.9849, 0.8753], ["Hf", 0.1182, 0.3847, 0.5624], ["Hf", 0.5711, 0.4324, 0.8461], ["Hf", 0.7272, 0.5012, 0.6819], ["O", 0.65, 0.2259, 0.7261], ["O", 0.5822, 0.1125, 0.8593], ["Hf", 0.5926, 0.7068, 0.6422], ["La", 0.1855, 0.649, 0.5519], ["Hf", 0.1823, 0.9414, 0.62], ["O", 0.899, 0.6932, 0.5708], ["O", 0.7785, 0.9827, 0.9422], ["O", 0.3896, 0.8953, 0.9849], ["O", 0.6708, 0.3413, 0.881], ["O", 0.2288, 0.3006, 0.5169], ["Hf", 0.6219, 0.9195, 0.5789], ["O", 0.1002, 0.805, 0.5915], ["O", 0.9466, 0.7398, 0.7294], ["O", 0.4785, 0.5954, 0.626], ["O", 0.7281, 0.1842, 0.5045], ["O", 0.062, 0.5331, 0.596], ["O", 0.7266, 0.506, 0.8282], ["O", 0.8456, 0.18, 0.8957], ["O", 0.6896, 0.2178, 0.9539], ["O", 0.54, 0.7629, 0.9332], ["La", 0.0418, 0.1207, 0.7635], ["O", 0.825, 0.9127, 0.4714], ["O", 0.2754, 0.4308, 0.5789], ["Hf", 0.8064, 0.9477, 0.6638], ["O", 0.6354, 0.9734, 0.5168], ["Hf", 0.2678, 0.9372, 0.861], ["O", 0.6202, 0.6321, 0.9929], ["O", 0.099, 0.2161, 0.575], ["O", 0.0867, 0.489, 0.5154], ["Hf", 0.8103, 0.305, 0.5421], ["La", 0.0716, 0.1596, 0.894], ["O", 0.7082, 0.9386, 0.8723], ["Hf", 0.8862, 0.5342, 0.591], ["La", 0.8666, 0.8467, 0.8981], ["O", 0.8256, 0.3193, 0.6892], ["La", 0.5797, 0.5347, 0.5638], ["O", 0.3937, 0.9587, 0.7187], ["O", 0.4572, 0.9184, 0.5548], ["O", 0.0671, 0.3148, 0.7336], ["La", 0.0662, 0.7153, 0.6678], ["Hf", 0.4981, 0.009, 0.6686], ["O", 0.3249, 0.0385, 0.915], ["O", 0.2258, 0.3981, 0.7937], ["O", 0.8187, 0.9466, 0.723], ["O", 0.2543, 0.9638, 0.7892], ["O", 0.1094, 0.6614, 0.7828], ["O", 0.8874, 0.5089, 0.6509], ["Hf", 0.2746, 0.1609, 0.6634], ["O", 0.7331, 0.4766, 0.9519], ["O", 0.8596, 0.4913, 0.7283], ["O", 0.0799, 0.5864, 0.9759], ["O", 0.3421, 0.0068, 0.6347], ["Hf", 0.5931, 0.9489, 0.8273], ["O", 0.425, 0.3322, 0.8566], ["O", 0.3818, 0.6588, 0.5358], ["Hf", 0.6442, 0.6173, 0.9319], ["O", 0.0097, 0.9207, 0.7802], ["O", 0.8856, 0.4473, 0.8895], ["Hf", 0.7136, 0.2308, 0.663], ["Hf", 0.9444, 0.851, 0.5783], ["O", 0.792, 0.9488, 0.5706], ["O", 0.8854, 0.7498, 0.8283], ["O", 0.2413, 0.3213, 0.6732], ["Hf", 0.3921, 0.0668, 0.5767], ["Hf", 0.2503, 0.3313, 0.7362], ["Hf", 0.1477, 0.8268, 0.7813], ["O", 0.8419, 0.1641, 0.7677], ["O", 0.4548, 0.9185, 0.8617], ["O", 0.4416, 0.2762, 0.9325], ["O", 0.949, 0.5114, 0.8068], ["Hf", 0.7141, 0.0715, 0.7493], ["O", 0.7704, 0.6761, 0.8993], ["O", 0.1455, 0.0556, 0.6612], ["O", 0.0074, 0.6193, 0.8873], ["Hf", 0.0865, 0.0804, 0.541], ["O", 0.3146, 0.8238, 0.9045], ["Hf", 0.79, 0.3305, 0.921], ["Hf", 0.9794, 0.5932, 0.7532], ["Hf", 0.8569, 0.587, 0.8522], ["Hf", 0.9473, 0.183, 0.6092], ["O", 0.4352, 0.1578, 0.686], ["Hf", 0.3712, 0.0718, 0.7667], ["O", 0.6377, 0.4684, 0.7378], ["O", 0.1522, 0.7465, 0.4983], ["O", 0.4017, 0.8647, 0.4782], ["O", 0.0227, 0.0147, 0.5967], ["O", 0.5928, 0.6701, 0.4879], ["O", 0.8552, 0.1018, 0.6532], ["La", 0.4318, 0.6977, 0.8576], ["O", 0.1112, 0.0982, 0.4806], ["O", 0.1454, 0.4297, 0.9031], ["O", 0.2311, 0.0102, 0.5642], ["O", 0.2539, 0.2496, 0.8877], ["O", 0.019, 0.2911, 0.6446], ["O", 0.1204, 0.1266, 0.9648], ["O", 0.482, 0.8361, 0.6603], ["O", 0.3422, 0.2123, 0.6039], ["La", 0.4031, 0.4193, 0.6434], ["O", 0.1245, 0.1933, 0.8201], ["O", 0.979, 0.9475, 0.5232], ["O", 0.4659, 0.4275, 0.508], ["O", 0.3839, 0.2488, 0.772], ["O", 0.7784, 0.2449, 0.6027], ["O", 0.4302, 0.1562, 0.5264], ["O", 0.6231, 0.3737, 0.6617], ["O", 0.0697, 0.542, 0.7046], ["O", 0.3206, 0.5375, 0.8716], ["O", 0.2406, 0.8012, 0.6499], ["La", 0.7899, 0.3695, 0.78], ["Hf", 0.3507, 0.8057, 0.7006], ["O", 0.4407, 0.7027, 0.7322], ["Hf", 0.5806, 0.658, 0.7635], ["O", 0.9114, 0.1494, 0.5441], ["O", 0.9441, 0.3666, 0.571], ["O", 0.2393, 0.1554, 0.7308], ["O", 0.1954, 0.7976, 0.725], ["O", 0.3263, 0.4581, 0.9631], ["Hf", 0.4807, 0.7711, 0.5209], ["Hf", 0.3831, 0.3232, 0.5452], ["O", 0.5541, 0.7893, 0.8056], ["O", 0.3956, 0.4106, 0.7184], ["O", 0.5355, 0.0601, 0.9331], ["O", 0.3518, 0.1063, 0.8326], ["Hf", 0.6989, 0.0906, 0.9067], ["O", 0.5474, 0.0496, 0.6091], ["O", 0.545, 0.0457, 0.7748], ["Hf", 0.8488, 0.8296, 0.7742], ["Hf", 0.0158, 0.4915, 0.9284], ["Hf", 0.2797, 0.2658, 0.8266], ["O", 0.6838, 0.8631, 0.6351], ["O", 0.7391, 0.7121, 0.765], ["O", 0.9547, 0.3418, 0.9547]]}, "definitions": "The barrier for holes is the channel's valence edge less the insulator's, and that for electrons is the insulator's conduction edge less the channel's. By our own rule, the glass's valence edge passes over one filled level for every 20 anions, which in oxides usually puts it 0.2 to 0.7 eV under the highest, and with nitrogen can put it further. Its conduction edge passes over up to as many empty levels that are spread over fewer than ten atoms.", "run_times": ["r²SCAN and HSE06 on the channel's crystal in our DFT code (8 atoms): 118 s on 16 vCPUs (AMD EPYC).", "melt, quench and vibrations of the glass with PET-MAD, 6 runs (87 atoms): 775 to 842 s each on 4 vCPUs (Intel Xeon).", "r²SCAN relaxation of the glass in our DFT code, 6 runs (87 atoms): 113 to 552 s each on 16 vCPUs (AMD EPYC, Intel Xeon).", "levels of the glass in our DFT code, once with HSE06 and twice with dielectric-dependent PBE0, 6 runs (87 atoms): 281 to 565 s each on 16 vCPUs (AMD EPYC).", "melt and quench of the insulator on the channel with PET-MAD, 10 runs (245 atoms): 1,143 to 1,489 s each on 16 vCPUs (AMD EPYC).", "r²SCAN relaxation of the stack in our DFT code, 10 runs (245 atoms): 342 to 859 s each on 16 vCPUs (AMD EPYC, Intel Xeon)."]}